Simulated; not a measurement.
{"formula": "RbBi2", "space_group": "Fd-3m", "property": "Bader charges", "method": {"name": "r²SCAN+rVV10, with Bader's analysis of the density", "program": "our DFT code", "known_error": "In our tests on over 100 crystals, our DFT code's and VASP's mean charges of an element differed by 0.01 e in the median, and by about 0.3 e at most, in perchlorates, where our DFT code's match a calculation with all the electrons."}, "notes": ["A Bader charge is not an oxidation state: in a salt it's usually smaller, and in an alloy it also counts how the atoms share the space.", "Our own script averages the atoms' charges, and gives any maximum of the density on a bond between two like atoms of a non-metal or metalloid to those atoms.", "Electrons between the atoms, as in an electride, count as an atom's unless the density has a maximum there.", "The values leave out spin–orbit coupling."], "values": {"mean_charges_e": {"Rb": 0.72, "Bi": -0.36}, "mean_basin_volumes_Å3": {"Rb": 28.8, "Bi": 40.1}}, "structure": {"origin_choice": 2, "cell": {"a": 9.554}, "sites": [["Rb", "8a", 0.125, 0.125, 0.125], ["Bi", "16d", 0.5, 0.5, 0.5]], "relaxed_in": "r²SCAN+rVV10", "starting_structure": "a calculated one from the Materials Project"}, "ground_state": {"method": "r²SCAN+rVV10", "program": "our DFT code", "energy_above_hull_meV_per_atom": 0, "magnetic_order": "none"}, "run_times": {"this_property": ["Our DFT code, r²SCAN+rVV10 single point with Bader charges (6 atoms, 432 k-points): 12 s on 4 vCPUs (AMD EPYC)."]}}